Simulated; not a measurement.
{"formula": "GdPd2Ge2", "space_group": "I4/mmm", "property": "electric field gradients and quadrupole couplings", "method": {"name": "r²SCAN", "program": "our DFT code", "known_error": "In our tests on 74 crystals, none a known magnet or with a U, 83 quadrupole couplings lay typically 10% from the measured ones, but small ones can be far off, and in four salts with nearly degenerate d orbitals Fe's Mössbauer splittings were mostly 1.6 to 3 times too large."}, "notes": ["The gradients are for atoms at rest. Vzz is the tensor's principal value of largest size. A coupling is the size of eQVzz/h, for the isotope's tabulated quadrupole moment Q (Stone, IAEA, INDC(NDS)-0833, 2021).", "Spin–orbit coupling is left out, which can move the gradients at and beside Gd. In our tests it moved some heavy elements' by next to nothing, and Bi's in Bi₂Se₃ by over half.", "The gradient at Pd is what is left of large parts that cancel. In our repeats of gradients over 0.3 × 10²¹ V/m² that passed our other checks, our DFT code's and VASP's sizes differed by over a quarter at 3 of 36 sites of Pd and 12 of 55 of Pt.", "The gradient at Gd is less sure than the known error says: in our tests on three metals, Gd's was 0.4 to 1.6 times the measured one.", "The gradients are those of the magnetic state, whose order, uneven filling of the orbitals or slight distortion can give a site a gradient or an asymmetry that the structure's symmetry forbids. Where it makes a site's atoms differ, the largest is given. An NQR line leaves out the hyperfine field of that order, which would split it.", "The remaining notes are on the crystal's structure and ground state.", "r²SCAN can choose the wrong magnetic order in a metal."], "caution": "Some of these results are doubtful; see the notes after them.", "values": {"sites": {"Gd": {"Vzz_1e21_V_per_m2": -1.07, "asymmetry": 0.04, "Vzz_axis": "along c", "isotope": "155Gd", "quadrupole_coupling_size_MHz": 32.8, "highest_NQR_line_MHz": 16.4}, "Pd": {"Vzz_1e21_V_per_m2": 1.83, "asymmetry": 0.03, "isotope": "105Pd", "quadrupole_coupling_size_MHz": 29.3, "highest_NQR_line_MHz": 8.78}, "Ge": {"Vzz_1e21_V_per_m2": 4.84, "asymmetry": 0.02, "isotope": "73Ge", "quadrupole_coupling_size_MHz": 22.9, "highest_NQR_line_MHz": 3.82}}}, "structure": {"cell": {"a": 4.258, "c": 10.14}, "sites": [["Gd", "2a", 0, 0, 0], ["Pd", "4d", 0, 0.5, 0.25], ["Ge", "4e", 0, 0, 0.3799]], "relaxed_in": "r²SCAN", "starting_structure": "a calculated one from the Materials Project"}, "ground_state": {"method": "r²SCAN", "program": "our DFT code", "energy_above_hull_meV_per_atom": 0, "magnetic_order": "antiferromagnetic"}, "notes_on_the_results": {"notes": ["At Pd and Ge, a coarser mesh of k-points may change the gradient by up to a quarter, or by 0.04 × 10²¹ V/m² where it is small."]}, "run_times": {"this_property": ["Our DFT code, r²SCAN single point with electric field gradients, 2 runs (10 atoms, spin-polarised): 2.2 min (1,152 k-points) and 3.8 min (2,304 k-points) on 16 vCPUs (AMD EPYC)."]}}